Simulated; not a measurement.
{"formula": "C26H34O8", "space_group": "P1", "property": "electric field gradients and quadrupole couplings", "method": {"name": "r²SCAN+rVV10", "program": "dft", "known_error": "In our tests on 74 crystals, 83 quadrupole couplings of various elements lay typically 10% from the measured ones, and within 25% four times in five, though small ones can be far off."}, "notes": ["The gradients are for atoms at rest. Vzz is the tensor's principal value of largest size. A coupling is the size of eQVzz/h, for the isotope's tabulated quadrupole moment Q (Stone, IAEA, INDC(NDS)-0833, 2021). A site's number counts its element's sites in the structure's order.", "Our tests had no ²H. Where water or a CH₃, NH₃ or NH₄ group turns, a measured coupling is an average, and can be far smaller.", "The remaining notes are on the crystal's structure and ground state.", "In a crystal of molecules, the gap in r²SCAN+rVV10 was typically 35 to 45% narrower than by G₀W₀ in our tests."], "caution": "Some of these results are doubtful; see the notes after them.", "structure": {"cell": {"a": 6.318, "b": 6.881, "c": 13.759, "alpha": 104.61, "beta": 93.5, "gamma": 102.08}, "sites": [["C", "1a", 0, 0, 0], ["C", "1a", 0.0011, 0.2263, 0.0578], ["C", "1a", 0.0102, 0.241, 0.1695], ["C", "1a", 0.0346, 0.0626, 0.6624], ["C", "1a", 0.1606, 0.6722, 0.8225], ["C", "1a", 0.2295, 0.9723, 0.028], ["C", "1a", 0.3229, 0.6679, 0.5003], ["C", "1a", 0.562, 0.7881, 0.2757], ["C", "1a", 0.5842, 0.0128, 0.3272], ["C", "1a", 0.5957, 0.473, 0.7942], ["C", "1a", 0.6074, 0.7398, 0.1655], ["C", "1a", 0.6775, 0.8287, 0.5777], ["C", "1a", 0.7479, 0.3815, 0.3404], ["C", "1a", 0.7661, 0.6053, 0.8543], ["C", "1a", 0.7862, 0.1636, 0.312], ["C", "1a", 0.7583, 0.0373, 0.8508], ["C", "1a", 0.7948, 0.6273, 0.9665], ["C", "1a", 0.8215, 0.8726, 0.1471], ["C", "1a", 0.82, 0.1037, 0.1986], ["C", "1a", 0.8147, 0.8499, 0.0309], ["C", "1a", 0.8314, 0.9137, 0.6773], ["C", "1a", 0.8915, 0.7294, 0.7058], ["C", "1a", 0.9733, 0.1541, 0.387], ["C", "1a", 0.9464, 0.7461, 0.818], ["C", "1a", 0.9613, 0.9721, 0.8838], ["C", "1a", 1.0134, 0.8049, 0.1921], ["H", "1a", 0.0508, 0.6746, 0.1379], ["H", "1a", -0.0118, 0.2009, 0.6519], ["H", "1a", 0.1279, 0.2416, 0.3739], ["H", "1a", 0.1007, 0.0753, 0.8653], ["H", "1a", 0.0995, 0.9899, 0.5947], ["H", "1a", 0.1611, 0.9276, 0.2158], ["H", "1a", 0.1447, 0.5372, 0.7586], ["H", "1a", 0.161, 0.1059, 0.7265], ["H", "1a", 0.1928, 0.6274, 0.8911], ["H", "1a", 0.2296, 0.8126, 0.0237], ["H", "1a", 0.1667, 0.6134, 0.525], ["H", "1a", 0.2728, 0.4232, 0.1026], ["H", "1a", 0.2998, 0.7907, 0.8161], ["H", "1a", 0.2934, 0.0626, 0.1053], ["H", "1a", 0.3432, 0.0257, 0.979], ["H", "1a", 0.3161, 0.7854, 0.4606], ["H", "1a", 0.4003, 0.7026, 0.2826], ["H", "1a", 0.3776, 0.5405, 0.4523], ["H", "1a", 0.4722, 0.7597, 0.1182], ["H", "1a", 0.4771, 0.3772, 0.8264], ["H", "1a", 0.5709, 0.451, 0.7132], ["H", "1a", 0.6132, 0.5767, 0.1405], ["H", "1a", 0.6091, 0.3924, 0.2922], ["H", "1a", 0.6768, 0.7385, 0.3213], ["H", "1a", 0.6545, 0.5238, 0.9833], ["H", "1a", 0.6635, 0.8921, 0.0103], ["H", "1a", 0.6761, 0.1273, 0.1577], ["H", "1a", 0.7124, 0.4229, 0.4184], ["H", "1a", 0.893, 0.4931, 0.3338], ["H", "1a", 0.8489, 0.2626, 0.0345], ["H", "1a", 0.9397, 0.2216, 0.4635], ["H", "1a", 0.939, 0.573, 0.9854], ["H", "1a", 0.9735, 0.7541, 0.2589], ["H", "1a", 0.9895, -0.0018, 0.3828], ["O", "1a", 0.1679, 0.3549, 0.2264], ["O", "1a", 0.1786, 0.3682, 0.0385], ["O", "1a", 0.4544, 0.0704, 0.383], ["O", "1a", 0.4735, 0.7582, 0.5925], ["O", "1a", 0.6343, 0.1084, 0.9052], ["O", "1a", 0.7106, 1.0138, 0.7514], ["O", "1a", 0.7419, 0.8211, 0.4966], ["O", "1a", 0.9011, 0.5791, 0.6395]], "relaxed_in": "r²SCAN+rVV10", "starting_structure": "a measured one from the Crystallography Open Database"}, "values": {"sites": {"C1": {"Vzz_1e21_V_per_m2": 0.71, "asymmetry": 0.77}, "C2": {"Vzz_1e21_V_per_m2": 3.34, "asymmetry": 0.39}, "C3": {"Vzz_1e21_V_per_m2": 5.45, "asymmetry": 0.2}, "C4": {"Vzz_1e21_V_per_m2": 1.56, "asymmetry": 0.27}, "C5": {"Vzz_1e21_V_per_m2": 1.65, "asymmetry": 0.3}, "C6": {"Vzz_1e21_V_per_m2": 1.05, "asymmetry": 0.61}, "C7": {"Vzz_1e21_V_per_m2": 5.43, "asymmetry": 0.05}, "C8": {"Vzz_1e21_V_per_m2": -0.79, "asymmetry": 0.8}, "C9": {"Vzz_1e21_V_per_m2": 5.47, "asymmetry": 0.13}, "C10": {"Vzz_1e21_V_per_m2": 2.63, "asymmetry": 0.24}, "C11": {"Vzz_1e21_V_per_m2": -0.52, "asymmetry": 0.62}, "C12": {"Vzz_1e21_V_per_m2": 3.11, "asymmetry": 0.93}, "C13": {"Vzz_1e21_V_per_m2": 0.81, "asymmetry": 0.66}, "C14": {"Vzz_1e21_V_per_m2": -2.41, "asymmetry": 0.88}, "C15": {"Vzz_1e21_V_per_m2": 0.76, "asymmetry": 0.29}, "C16": {"Vzz_1e21_V_per_m2": -3.73, "asymmetry": 0.84}, "C17": {"Vzz_1e21_V_per_m2": -0.86, "asymmetry": 0.71}, "C18": {"Vzz_1e21_V_per_m2": 0.81, "asymmetry": 0.37}, "C19": {"Vzz_1e21_V_per_m2": -0.49, "asymmetry": 0.32}, "C20": {"Vzz_1e21_V_per_m2": -0.82, "asymmetry": 0.04}, "C21": {"Vzz_1e21_V_per_m2": 3.97, "asymmetry": 0.17}, "C22": {"Vzz_1e21_V_per_m2": 5.04, "asymmetry": 0.11}, "C23": {"Vzz_1e21_V_per_m2": 1.46, "asymmetry": 0.23}, "C24": {"Vzz_1e21_V_per_m2": -0.59, "asymmetry": 0.98}, "C25": {"Vzz_1e21_V_per_m2": -0.87, "asymmetry": 0.95}, "C26": {"Vzz_1e21_V_per_m2": 0.81, "asymmetry": 0.11}, "H1": {"Vzz_1e21_V_per_m2": 2.78, "asymmetry": 0.03, "isotope": "2H", "quadrupole_coupling_size_MHz": 0.192, "highest_NQR_line_MHz": 0.145}, "H2": {"Vzz_1e21_V_per_m2": 2.72, "asymmetry": 0.04, "isotope": "2H", "quadrupole_coupling_size_MHz": 0.188, "highest_NQR_line_MHz": 0.143}, "H3": {"Vzz_1e21_V_per_m2": 2.83, "asymmetry": 0.02, "isotope": "2H", "quadrupole_coupling_size_MHz": 0.196, "highest_NQR_line_MHz": 0.148}, "H4": {"Vzz_1e21_V_per_m2": 2.65, "asymmetry": 0.02, "isotope": "2H", "quadrupole_coupling_size_MHz": 0.183, "highest_NQR_line_MHz": 0.138}, "H5": {"Vzz_1e21_V_per_m2": 2.81, "asymmetry": 0.04, "isotope": "2H", "quadrupole_coupling_size_MHz": 0.194, "highest_NQR_line_MHz": 0.147}, "H6": {"Vzz_1e21_V_per_m2": 2.83, "asymmetry": 0.04, "isotope": "2H", "quadrupole_coupling_size_MHz": 0.196, "highest_NQR_line_MHz": 0.149}, "H7": {"Vzz_1e21_V_per_m2": 2.81, "asymmetry": 0.04, "isotope": "2H", "quadrupole_coupling_size_MHz": 0.194, "highest_NQR_line_MHz": 0.147}, "H8": {"Vzz_1e21_V_per_m2": 2.84, "asymmetry": 0.05, "isotope": "2H", "quadrupole_coupling_size_MHz": 0.196, "highest_NQR_line_MHz": 0.15}, "H9": {"Vzz_1e21_V_per_m2": 2.87, "asymmetry": 0.04, "isotope": "2H", "quadrupole_coupling_size_MHz": 0.199, "highest_NQR_line_MHz": 0.151}, "H10": {"Vzz_1e21_V_per_m2": 2.88, "asymmetry": 0.03, "isotope": "2H", "quadrupole_coupling_size_MHz": 0.199, "highest_NQR_line_MHz": 0.151}, "H11": {"Vzz_1e21_V_per_m2": 2.74, "asymmetry": 0.09, "isotope": "2H", "quadrupole_coupling_size_MHz": 0.189, "highest_NQR_line_MHz": 0.146}, "H12": {"Vzz_1e21_V_per_m2": 3.87, "asymmetry": 0.15, "isotope": "2H", "quadrupole_coupling_size_MHz": 0.268, "highest_NQR_line_MHz": 0.211}, "H13": {"Vzz_1e21_V_per_m2": 2.76, "asymmetry": 0.05, "isotope": "2H", "quadrupole_coupling_size_MHz": 0.191, "highest_NQR_line_MHz": 0.145}, "H14": {"Vzz_1e21_V_per_m2": 2.79, "asymmetry": 0.06, "isotope": "2H", "quadrupole_coupling_size_MHz": 0.193, "highest_NQR_line_MHz": 0.147}, "H15": {"Vzz_1e21_V_per_m2": 2.74, "asymmetry": 0.04, "isotope": "2H", "quadrupole_coupling_size_MHz": 0.19, "highest_NQR_line_MHz": 0.144}, "H16": {"Vzz_1e21_V_per_m2": 2.63, "asymmetry": 0.1, "isotope": "2H", "quadrupole_coupling_size_MHz": 0.182, "highest_NQR_line_MHz": 0.141}, "H17": {"Vzz_1e21_V_per_m2": 2.75, "asymmetry": 0.04, "isotope": "2H", "quadrupole_coupling_size_MHz": 0.19, "highest_NQR_line_MHz": 0.144}, "H18": {"Vzz_1e21_V_per_m2": 2.73, "asymmetry": 0.1, "isotope": "2H", "quadrupole_coupling_size_MHz": 0.188, "highest_NQR_line_MHz": 0.146}, "H19": {"Vzz_1e21_V_per_m2": 2.71, "asymmetry": 0.02, "isotope": "2H", "quadrupole_coupling_size_MHz": 0.188, "highest_NQR_line_MHz": 0.142}, "H20": {"Vzz_1e21_V_per_m2": 2.92, "asymmetry": 0.07, "isotope": "2H", "quadrupole_coupling_size_MHz": 0.202, "highest_NQR_line_MHz": 0.155}, "H21": {"Vzz_1e21_V_per_m2": 2.91, "asymmetry": 0.07, "isotope": "2H", "quadrupole_coupling_size_MHz": 0.201, "highest_NQR_line_MHz": 0.154}, "H22": {"Vzz_1e21_V_per_m2": 2.7, "asymmetry": 0.02, "isotope": "2H", "quadrupole_coupling_size_MHz": 0.187, "highest_NQR_line_MHz": 0.141}, "H23": {"Vzz_1e21_V_per_m2": 2.77, "asymmetry": 0.04, "isotope": "2H", "quadrupole_coupling_size_MHz": 0.191, "highest_NQR_line_MHz": 0.145}, "H24": {"Vzz_1e21_V_per_m2": 2.71, "asymmetry": 0.01, "isotope": "2H", "quadrupole_coupling_size_MHz": 0.187, "highest_NQR_line_MHz": 0.141}, "H25": {"Vzz_1e21_V_per_m2": 2.74, "asymmetry": 0.04, "isotope": "2H", "quadrupole_coupling_size_MHz": 0.189, "highest_NQR_line_MHz": 0.144}, "H26": {"Vzz_1e21_V_per_m2": 2.6, "asymmetry": 0.02, "isotope": "2H", "quadrupole_coupling_size_MHz": 0.179, "highest_NQR_line_MHz": 0.136}, "H27": {"Vzz_1e21_V_per_m2": 2.56, "asymmetry": 0.03, "isotope": "2H", "quadrupole_coupling_size_MHz": 0.177, "highest_NQR_line_MHz": 0.134}, "H28": {"Vzz_1e21_V_per_m2": 2.83, "asymmetry": 0.04, "isotope": "2H", "quadrupole_coupling_size_MHz": 0.195, "highest_NQR_line_MHz": 0.148}, "H29": {"Vzz_1e21_V_per_m2": 2.82, "asymmetry": 0.02, "isotope": "2H", "quadrupole_coupling_size_MHz": 0.195, "highest_NQR_line_MHz": 0.147}, "H30": {"Vzz_1e21_V_per_m2": 2.58, "asymmetry": 0.08, "isotope": "2H", "quadrupole_coupling_size_MHz": 0.178, "highest_NQR_line_MHz": 0.137}, "H31": {"Vzz_1e21_V_per_m2": 2.79, "asymmetry": 0.04, "isotope": "2H", "quadrupole_coupling_size_MHz": 0.193, "highest_NQR_line_MHz": 0.147}, "H32": {"Vzz_1e21_V_per_m2": 2.65, "asymmetry": 0.01, "isotope": "2H", "quadrupole_coupling_size_MHz": 0.183, "highest_NQR_line_MHz": 0.138}, "H33": {"Vzz_1e21_V_per_m2": 2.84, "asymmetry": 0.03, "isotope": "2H", "quadrupole_coupling_size_MHz": 0.196, "highest_NQR_line_MHz": 0.149}, "H34": {"Vzz_1e21_V_per_m2": 2.89, "asymmetry": 0.05, "isotope": "2H", "quadrupole_coupling_size_MHz": 0.2, "highest_NQR_line_MHz": 0.152}, "O1": {"Vzz_1e21_V_per_m2": -17.0, "asymmetry": 0.32, "Vzz_axis": "at 88° to its shortest bond (to C)", "isotope": "17O", "quadrupole_coupling_size_MHz": 10.5, "highest_NQR_line_MHz": 3.09}, "O2": {"Vzz_1e21_V_per_m2": -17.0, "asymmetry": 0.87, "Vzz_axis": "at 89° to the line to its nearest atom, an H", "isotope": "17O", "quadrupole_coupling_size_MHz": 10.5, "highest_NQR_line_MHz": 2.85}, "O3": {"Vzz_1e21_V_per_m2": -18.3, "asymmetry": 0.36, "Vzz_axis": "at 89° to its shortest bond (to C)", "isotope": "17O", "quadrupole_coupling_size_MHz": 11.3, "highest_NQR_line_MHz": 3.32}, "O4": {"Vzz_1e21_V_per_m2": 15.3, "asymmetry": 0.34, "Vzz_axis": "at 34° to its shortest bond (to C)", "isotope": "17O", "quadrupole_coupling_size_MHz": 9.46, "highest_NQR_line_MHz": 2.78}, "O5": {"Vzz_1e21_V_per_m2": -15.1, "asymmetry": 0.05, "Vzz_axis": "at 90° to its shortest bond (to C)", "isotope": "17O", "quadrupole_coupling_size_MHz": 9.36, "highest_NQR_line_MHz": 2.81}, "O6": {"Vzz_1e21_V_per_m2": 16.3, "asymmetry": 0.41, "Vzz_axis": "at 32° to its shortest bond (to C)", "isotope": "17O", "quadrupole_coupling_size_MHz": 10.1, "highest_NQR_line_MHz": 2.94}, "O7": {"Vzz_1e21_V_per_m2": -15.1, "asymmetry": 0.1, "Vzz_axis": "at 90° to its shortest bond (to C)", "isotope": "17O", "quadrupole_coupling_size_MHz": 9.36, "highest_NQR_line_MHz": 2.8}, "O8": {"Vzz_1e21_V_per_m2": -18.1, "asymmetry": 0.39, "Vzz_axis": "at 90° to its shortest bond (to C)", "isotope": "17O", "quadrupole_coupling_size_MHz": 11.2, "highest_NQR_line_MHz": 3.27}}}, "ground_state": {"method": "r²SCAN+rVV10", "program": "dft", "energy_above_hull_meV_per_atom": 182, "magnetic_order": "none"}, "notes_on_the_results": {"notes": ["By Löwdin's projections, O2's p orbital along the axis of Vzz holds 1.91 electrons, and the two across it 1.49 each on average; O3's p orbital along the axis of Vzz holds 1.85 electrons, and the two across it 1.43 each on average; O8's p orbital along the axis of Vzz holds 1.84 electrons, and the two across it 1.42 each on average. These counts move charge from anions to cations, so they compare only between sites with like neighbours, and to about 0.03 electron. In our tests such counts followed large changes of a gradient, but not always those of about 10%.", "Where the asymmetry is near 1, Vzz's sign and axis say little.", "The remaining notes are on the crystal's structure and ground state.", "The crystal's relaxation moved far from the starting structure.", "Its volume ends 7% smaller than in the measured structure from which it began. The calculation leaves out thermal and zero-point expansion."]}, "run_times": {"this_property": ["r²SCAN+rVV10 single point with electric field gradients (68 atoms, 80 k-points): 66 s on 16 vCPUs (Intel Xeon).", "r²SCAN+rVV10 single point (68 atoms, 80 k-points): 89 s on 16 vCPUs (Intel Xeon).", "Together these used 41 vCPU-minutes."]}}